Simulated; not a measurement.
{"formula": "Na2GaAlTe4", "space_group": "I-4", "property": "Bader charges", "method": {"name": "r²SCAN+rVV10, with Bader's analysis of the density", "program": "our DFT code", "known_error": "In our tests on over 100 crystals, our DFT code's and VASP's mean charges of an element differed by 0.01 e in the median, and by about 0.3 e at most, in perchlorates, where our DFT code's match a calculation with all the electrons."}, "notes": ["A Bader charge is not an oxidation state: in a salt it's usually smaller, and in an alloy it also counts how the atoms share the space.", "Our own script averages the atoms' charges, and gives any maximum of the density on a bond between two like atoms of a non-metal or metalloid to those atoms.", "The values leave out spin–orbit coupling.", "The remaining notes are on the crystal's structure and ground state.", "The gap in r²SCAN+rVV10 is typically 20 to 30% too narrow, by our tests.", "With spin–orbit coupling a gap in r²SCAN+rVV10 is usually too narrow, so it needn't be nearer the real one than the gap without."], "values": {"mean_charges_e": {"Na": 0.85, "Ga": 0.75, "Al": 2.02, "Te": -1.12}, "mean_basin_volumes_Å3": {"Na": 11.4, "Ga": 17.6, "Al": 8.2, "Te": 53.6}}, "structure": {"cell": {"a": 7.18, "c": 10.204}, "sites": [["Na", "2a", 0, 0, 0], ["Na", "2c", 0, 0.5, 0.25], ["Ga", "2b", 0, 0, 0.5], ["Al", "2d", 0, 0.5, 0.75], ["Te", "8g", 0.196, 0.2487, 0.627]], "relaxed_in": "r²SCAN+rVV10", "starting_structure": "a calculated one from the Alexandria database"}, "ground_state": {"method": "r²SCAN+rVV10", "program": "our DFT code", "energy_above_hull_meV_per_atom": 15, "magnetic_order": "none"}, "run_times": {"this_property": ["Our DFT code, r²SCAN+rVV10 single point with Bader charges (8 atoms, 144 k-points): 29 s on 4 vCPUs (Intel Xeon)."]}}